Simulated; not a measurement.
{"material": "amorphous SiO₂/largely crystalline HfO₂ with an oxide layer of 50% Li and 50% Nb", "family": "dipole layers between amorphous silica and largely crystalline hafnia", "design": {"dopant": "Li", "codopant": "Nb", "share": 50}, "added_cations_1e14_per_cm2": {"Li": 3.63, "Nb": 3.63}, "method": "Learned potentials made this structure. NEP89 quenched the two films, and PET-MAD relaxed them, and then, with every mass set to 25 u, melted the middle of the stack at 5000 K, held it at 3200 K for 4.5 ps, cooled it to 1400 K in 9 ps and then to 100 K, and relaxed it. r²SCAN at 500 eV (PAW, Γ point, dipole correction) then relaxed it for up to 12 steps, towards 0.12 eV/Å. Atoms tagged 0 stayed where the potentials put them, and those tagged 2 moved as one body. The undoped stacks' and crystalline oxides' values were calculated beforehand in the DFT code, with the same PAW files. A threshold shift is the vacuum step of a blank, which is the same stack with a layer of HfO₂, less this stack's.", "check_against_measurements": "This method missed its check: for six elements, differences between mean shifts were 0.32 V off, where 0.25 was allowed and predicting no change gives 0.44. That supports a large change's direction, and not its size. The other quantities are unchecked. No measured shift was compared for Li. No measured shift was compared for Nb.", "limits": "There is no silicon channel, gate metal or fixed charge, and the layer was put at the interface by hand. The potentials have no explicit long-range electrostatics. PET-MAD's energies favour large dipoles more than r²SCAN's do, so it probably exaggerates differences between layers. The slab's free faces can set its gap. The melt's height is fixed by an assumed volume for each oxide, which the added thickness mostly repeats.", "note": "This is one small glass. Its step scatters from glass to glass by 0.6 to 1.2 V, depending on the layer, so only the mean of many is a prediction. A state's shares are as the DFT code divides it among the atoms, and another division would give other shares.", "zero_of_the_shifts": "The blank only adds HfO₂ to HfO₂, which should shift nothing, yet its vacuum step lies 0.26 ± 0.05 V from that of the stack with no layer, for an unknown cause. So the zero of these shifts is unsure by about that much, and those from the blank were mostly more negative than the measured ones.", "threshold_shift_of_all_cells_V": {"mean": -0.575, "standard_error": 0.079, "cells": 125, "mean_from_the_stack_with_no_layer": -0.315}, "r2SCAN": {"vacuum_step_hafnia_less_silica_eV": -1.395, "slab_gap_eV": 3.934, "highest_filled_state_shares": {"Si": 0.0, "O": 0.94, "Hf": 0.05, "Nb": 0.0, "Li": 0.0}, "lowest_empty_state_shares": {"Si": 0.0, "O": 0.32, "Hf": 0.21, "Nb": 0.46, "Li": 0.01}, "threshold_shift_V": -0.131, "largest_force_left_eV_per_angstrom": 0.117, "dopants": {"Li": {"effective_coordination_number": 2.9, "oxygen_bond_angstrom": 1.954, "share_of_its_oxygens_on_Si": 0.46, "share_of_its_oxygens_on_Hf": 0.46}, "Nb": {"effective_coordination_number": 3.93, "oxygen_bond_angstrom": 1.876, "share_of_its_oxygens_on_Si": 0.39, "share_of_its_oxygens_on_Hf": 0.5}}, "Si_O_Si_bridges": 43, "oxygens_on_one_Si": 10, "O_O_bonds": 0}, "structure_from_the_learned_potentials": {"cell_angstrom": [10.5, 10.5, 29.0], "elements": "Si Si O O Si O Si O Si Si O O O O O O Si O O Si O O Si O O O O O Si O O O O Si O O Si Si O O Si O Si Si O O Si Si O O O O O O Si O O O O O O O Si O O Si O Si Si O O Si O O O Hf Hf O Hf Hf O Hf Hf O O O O O O Hf O O O O O O O O O Hf Hf O O O Hf Hf O O O Hf O O O O Hf O Hf O O Hf Hf O Hf Hf Hf Hf O O O O O Hf O Hf O O O O O Hf O O O Hf Nb Nb Li O O Nb O Li O O O Nb O Li O O O O O Li", "tags": "10101111000111100010000110110000000110011110001110101001110001100001000111221222111212212211122122212112111212222121112212112121112222112121112211111111111111111111", "positions_angstrom": [[2.481, 1.289, 14.494], [3.743, 7.962, 6.305], [7.82, 9.835, 12.511], [6.683, 7.696, 8.2], [9.286, 5.954, 13.555], [1.153, 7.578, 9.729], [6.239, 9.625, 12.162], [2.727, 5.613, 9.353], [7.82, 4.75, 7.358], [2.595, 2.684, 7.634], [5.491, 1.182, 6.471], [0.269, 9.9, 9.91], [5.403, 5.381, 12.576], [5.228, 0.169, 12.896], [6.026, 9.846, 10.554], [7.615, 5.301, 8.876], [2.109, 6.927, 8.614], [10.08, 1.79, 8.471], [3.685, 7.361, 12.086], [6.416, 6.373, 9.084], [4.412, 10.348, 8.433], [3.906, 3.559, 7.954], [4.159, 0.345, 6.897], [7.989, 5.036, 13.321], [6.016, 8.117, 12.7], [9.396, 4.462, 7.194], [5.334, 2.799, 12.63], [4.312, 1.271, 10.724], [6.806, 7.455, 6.588], [1.114, 6.364, 7.482], [6.284, 1.548, 8.968], [2.072, 2.208, 9.07], [2.573, 7.153, 5.453], [4.028, 4.717, 9.074], [5.128, 5.672, 8.422], [10.221, 3.566, 10.253], [10.26, 8.401, 9.64], [6.64, 1.864, 7.402], [7.368, 5.939, 6.332], [3.849, 1.163, 15.359], [0.838, 10.386, 11.357], [9.018, 7.574, 13.395], [9.066, 8.764, 12.319], [9.496, 8.738, 6.66], [3.752, 9.564, 6.005], [1.523, 3.654, 6.961], [4.424, 1.489, 12.326], [0.542, 2.269, 9.703], [4.558, 4.104, 10.466], [0.493, 5.216, 5.265], [5.95, 9.035, 20.036], [6.892, 3.44, 7.125], [2.982, 1.751, 13.012], [9.544, 8.254, 8.221], [1.056, 6.641, 5.89], [10.186, 5.347, 12.337], [7.156, 3.878, 11.092], [1.818, 10.283, 14.41], [3.296, 7.754, 7.869], [2.926, 1.389, 6.744], [8.011, 1.134, 7.005], [9.198, 8.075, 10.84], [5.656, 4.04, 11.642], [10.473, 7.84, 5.708], [5.292, 7.533, 5.972], [9.605, 1.288, 6.977], [10.063, 10.273, 6.595], [5.258, 0.487, 9.663], [0.107, 3.94, 6.257], [7.954, 8.522, 6.118], [10.096, 2.412, 5.868], [5.227, 6.896, 11.989], [8.738, 8.79, 19.42], [2.288, 10.411, 17.258], [1.93, 4.044, 21.918], [8.65, 0.543, 23.3], [4.145, 9.897, 16.329], [4.648, 7.548, 21.725], [3.403, 0.545, 23.31], [6.064, 2.294, 22.199], [8.968, 0.607, 15.648], [10.412, 7.655, 19.546], [1.91, 0.586, 19.191], [9.901, 4.047, 21.714], [0.676, 2.024, 20.118], [9.9, 0.546, 21.718], [4.699, 2.298, 23.676], [5.031, 0.677, 17.636], [4.649, 0.549, 21.722], [0.817, 5.795, 22.2], [2.302, 5.976, 16.474], [8.633, 2.49, 19.623], [10.49, 0.628, 18.063], [9.898, 7.546, 21.715], [1.929, 7.547, 21.92], [5.889, 2.343, 20.112], [9.947, 2.298, 23.674], [7.507, 9.296, 23.724], [7.507, 5.791, 23.729], [0.446, 0.172, 16.13], [6.064, 9.295, 22.202], [1.274, 2.038, 15.288], [0.63, 5.701, 20.154], [2.257, 2.295, 23.735], [7.262, 7.319, 19.402], [9.263, 0.614, 19.624], [3.382, 2.094, 19.326], [2.258, 9.296, 23.734], [0.042, 6.786, 17.728], [3.402, 7.545, 23.311], [7.179, 0.545, 21.908], [4.649, 4.052, 21.724], [1.929, 0.545, 21.921], [1.992, 7.587, 19.082], [0.816, 2.295, 22.203], [6.68, 2.216, 16.061], [0.685, 6.986, 15.793], [5.813, 6.066, 20.067], [9.948, 9.291, 23.674], [8.653, 7.541, 23.301], [9.677, 4.127, 19.615], [7.506, 2.292, 23.723], [5.307, 0.471, 19.529], [1.714, 5.59, 18.324], [0.816, 9.294, 22.203], [4.471, 3.742, 19.586], [7.179, 4.045, 21.909], [3.818, 8.634, 14.744], [0.658, 9.568, 20.094], [4.411, 7.816, 17.704], [7.176, 7.543, 21.916], [3.402, 4.045, 23.31], [9.948, 5.792, 23.671], [8.652, 4.042, 23.299], [8.68, 5.95, 19.626], [0.408, 4.052, 18.025], [4.699, 5.796, 23.686], [4.983, 4.243, 17.683], [2.256, 5.796, 23.73], [3.862, 7.755, 19.678], [10.265, 9.859, 12.504], [6.893, 6.7, 17.544], [4.701, 9.298, 23.68], [6.062, 5.793, 22.207], [5.201, 6.086, 17.07], [2.689, 8.541, 13.297], [4.887, 2.423, 16.548], [0.77, 1.463, 11.111], [0.065, 8.81, 15.96], [8.994, 3.907, 11.743], [3.388, 5.481, 19.437], [0.388, 3.558, 16.101], [3.504, 9.794, 19.659], [9.939, 5.678, 15.013], [9.136, 2.477, 12.735], [7.258, 0.631, 16.58], [7.446, 0.436, 18.532], [8.882, 0.862, 13.625], [1.395, 7.452, 13.857], [2.245, 9.739, 11.793], [5.325, 5.936, 15.347], [6.166, 9.807, 15.842], [6.005, 6.783, 10.57], [6.394, 4.977, 14.206]]}, "structure_after_r2SCAN": {"cell_angstrom": [10.5, 10.5, 29.0], "elements": "Si Si O O Si O Si O Si Si O O O O O O Si O O Si O O Si O O O O O Si O O O O Si O O Si Si O O Si O Si Si O O Si Si O O O O O O Si O O O O O O O Si O O Si O Si Si O O Si O O O Hf Hf O Hf Hf O Hf Hf O O O O O O Hf O O O O O O O O O Hf Hf O O O Hf Hf O O O Hf O O O O Hf O Hf O O Hf Hf O Hf Hf Hf Hf O O O O O Hf O Hf O O O O O Hf O O O Hf Nb Nb Li O O Nb O Li O O O Nb O Li O O O O O Li", "tags": "10101111000111100010000110110000000110011110001110101001110001100001000111221222111212212211122122212112111212222121112212112121112222112121112211111111111111111111", "positions_angstrom": [[2.76, 1.377, 14.532], [3.743, 7.962, 6.305], [7.938, 9.906, 12.502], [6.683, 7.696, 8.2], [9.503, 6.032, 13.588], [1.157, 7.573, 9.726], [6.366, 9.647, 12.142], [2.725, 5.606, 9.35], [7.82, 4.75, 7.358], [2.595, 2.684, 7.634], [5.491, 1.182, 6.471], [0.354, 9.909, 9.897], [5.495, 5.414, 12.609], [5.331, 0.176, 12.87], [6.099, 9.85, 10.537], [7.615, 5.301, 8.876], [2.109, 6.927, 8.614], [10.08, 1.79, 8.471], [3.842, 7.478, 12.111], [6.416, 6.373, 9.084], [4.412, 10.348, 8.433], [3.906, 3.559, 7.954], [4.159, 0.345, 6.897], [8.187, 5.131, 13.387], [6.211, 8.132, 12.692], [9.396, 4.462, 7.194], [5.518, 2.802, 12.56], [4.357, 1.266, 10.719], [6.806, 7.455, 6.588], [1.114, 6.364, 7.482], [6.284, 1.548, 8.968], [2.072, 2.208, 9.07], [2.573, 7.153, 5.453], [4.028, 4.717, 9.074], [5.128, 5.672, 8.422], [10.272, 3.613, 10.232], [10.287, 8.426, 9.635], [6.64, 1.864, 7.402], [7.368, 5.939, 6.332], [4.162, 1.225, 15.345], [0.938, 10.417, 11.336], [9.198, 7.651, 13.434], [9.175, 8.816, 12.333], [9.496, 8.738, 6.66], [3.752, 9.564, 6.005], [1.523, 3.654, 6.961], [4.563, 1.523, 12.301], [0.548, 2.288, 9.7], [4.635, 4.142, 10.466], [0.493, 5.216, 5.265], [6.36, 9.084, 20.052], [6.892, 3.44, 7.125], [3.165, 1.856, 13.035], [9.544, 8.254, 8.221], [1.056, 6.641, 5.89], [10.359, 5.415, 12.344], [7.279, 4.02, 11.119], [2.061, 10.391, 14.409], [3.296, 7.754, 7.869], [2.926, 1.389, 6.744], [8.011, 1.134, 7.005], [9.242, 8.127, 10.852], [5.759, 4.102, 11.627], [10.473, 7.84, 5.708], [5.292, 7.533, 5.972], [9.605, 1.288, 6.977], [10.063, 10.273, 6.595], [5.284, 0.47, 9.658], [0.107, 3.94, 6.257], [7.954, 8.522, 6.118], [10.096, 2.412, 5.868], [5.351, 6.935, 12.019], [9.155, 8.845, 19.427], [2.668, 10.501, 17.276], [2.368, 4.108, 21.941], [9.087, 0.607, 23.323], [4.502, 9.965, 16.334], [5.086, 7.613, 21.747], [3.841, 0.609, 23.332], [6.502, 2.359, 22.222], [9.294, 0.647, 15.679], [10.83, 7.718, 19.573], [2.32, 0.681, 19.201], [10.338, 4.111, 21.736], [1.107, 2.119, 20.149], [10.337, 0.61, 21.74], [5.137, 2.362, 23.699], [5.429, 0.732, 17.648], [5.086, 0.613, 21.744], [1.254, 5.859, 22.222], [2.666, 6.085, 16.456], [9.072, 2.559, 19.65], [10.877, 0.733, 18.106], [10.336, 7.61, 21.737], [2.367, 7.611, 21.942], [6.314, 2.411, 20.128], [10.385, 2.362, 23.696], [7.945, 9.36, 23.746], [7.944, 5.855, 23.751], [0.758, 0.259, 16.18], [6.502, 9.359, 22.224], [1.599, 2.132, 15.372], [1.097, 5.755, 20.171], [2.694, 2.359, 23.758], [7.693, 7.352, 19.424], [9.663, 0.666, 19.656], [3.802, 2.2, 19.336], [2.695, 9.36, 23.757], [0.441, 6.826, 17.762], [3.839, 7.609, 23.334], [7.616, 0.609, 21.931], [5.087, 4.117, 21.747], [2.366, 0.609, 21.944], [2.398, 7.674, 19.106], [1.254, 2.359, 22.226], [7.041, 2.28, 16.083], [1.007, 7.048, 15.816], [6.295, 6.072, 20.117], [10.386, 9.355, 23.697], [9.09, 7.606, 23.323], [10.143, 4.171, 19.637], [7.943, 2.357, 23.745], [5.744, 0.537, 19.537], [2.142, 5.685, 18.324], [1.253, 9.358, 22.225], [4.924, 3.813, 19.598], [7.617, 4.109, 21.932], [4.032, 8.735, 14.762], [1.072, 9.652, 20.111], [4.815, 7.927, 17.736], [7.613, 7.607, 21.939], [3.839, 4.109, 23.333], [10.385, 5.856, 23.694], [9.09, 4.106, 23.321], [9.142, 6.021, 19.657], [0.875, 4.118, 18.045], [5.136, 5.86, 23.708], [5.404, 4.27, 17.677], [2.693, 5.86, 23.753], [4.266, 7.874, 19.698], [10.391, 9.89, 12.503], [7.259, 6.74, 17.578], [5.138, 9.362, 23.703], [6.499, 5.857, 22.23], [5.55, 6.15, 17.128], [2.873, 8.676, 13.321], [5.231, 2.49, 16.549], [0.797, 1.491, 11.107], [0.463, 8.882, 16.054], [9.118, 4.002, 11.768], [3.894, 5.617, 19.35], [0.786, 3.674, 16.134], [3.913, 9.895, 19.684], [10.221, 5.774, 15.024], [9.245, 2.559, 12.734], [7.586, 0.69, 16.606], [7.84, 0.502, 18.564], [9.088, 0.932, 13.638], [1.602, 7.555, 13.856], [2.362, 9.821, 11.78], [5.639, 6.061, 15.404], [6.503, 9.903, 15.79], [6.058, 6.785, 10.574], [6.579, 5.021, 14.211]]}, "run_times": ["melt and quench of 2 cells with the learned potential PET-MAD, 64 runs (164 atoms): 2,127 to 5,883 s each on 4 vCPUs (AMD EPYC, Intel Xeon).", "r²SCAN relaxation, 125 runs (164 atoms): 100 to 627 s each on 16 vCPUs (AMD EPYC, Intel Xeon).", "HSE06 single point, 4 runs (164 atoms): 667 to 823 s each on 16 vCPUs (AMD EPYC, Intel Xeon)."]}